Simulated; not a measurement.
{"formula": "CrCo5", "space_group": "Amm2", "property": "magnetic ground state among collinear orders", "method": {"name": "r²SCAN", "program": "dft", "known_error": "On metals of V to Ni other than oxides and halides in our tests, it told rightly whether a magnet has a net moment or is an antiferromagnet in 82 of 96, made strong magnets' net moments 14% too large on average, and gave moments to 13 of 22 that have no magnetic order. Its competing phases and elements may have used any of our builds. Put on one zero, their energies agreed within 0.13 meV per atom in nine of ten, but about one magnetic run in fifty ended in another state."}, "notes": ["The moments are spins alone, and a site's is that within a sphere whose radius is about 0.4 of its atom's shortest bond.", "A label such as Co1 counts that element's sites, in the structure's order.", "Moments that are too large can reverse the polarisation's sign, as they do in iron.", "r²SCAN puts the magnetic metals Cr, Fe and Co too low in energy beside many of their compounds, so one that has been made can seem unstable, most of all where that element is among its competing phases.", "In our tests r²SCAN made most magnetic metals' net moments too large, a few by over half. A weak moment can be several times too large, and even a large one may not be real."], "caution": "Some of these results are doubtful; see the notes after them.", "values": {"magnetic_order": "ferrimagnetic", "kind_of_order_is_decided_in_this_method": true, "net_moment_μB_per_formula_unit": 5.71, "magnetisation_T": 1.02, "site_moments_μB": {"Cr": -2.1, "Co1": 1.73, "Co2": 1.76, "Co3": 1.72, "Co4": 1.51, "Co5": 1.91}, "spin_polarisation_at_fermi_level_percent": -43, "list_of_orders": [{"order": "the ground state's order (spins opposed in none of the Co2–Co5 pairs at 2.45 Å, none of the Co1–Co4 pairs at 2.46 Å, none of the Co2–Co3 pairs at 2.47 Å, all of the Co3–Cr pairs at 2.47 Å and all of the Co4–Cr pairs at 2.48 Å)", "energy_meV_per_magnetic_atom": 0}, {"order": "spins opposed in none of the Co2–Co5 pairs at 2.45 Å, none of the Co1–Co4 pairs at 2.46 Å, none of the Co2–Co3 pairs at 2.47 Å, none of the Co3–Cr pairs at 2.47 Å and all of the Co4–Cr pairs at 2.48 Å (1.3 μB on Cr)", "energy_meV_per_magnetic_atom": 26}, {"order": "spins opposed in none of the Co2–Co5 pairs at 2.45 Å, all of the Co1–Co4 pairs at 2.46 Å, none of the Co2–Co3 pairs at 2.47 Å, all of the Co3–Cr pairs at 2.47 Å and all of the Co4–Cr pairs at 2.48 Å (0.9 μB on Cr)", "energy_meV_per_magnetic_atom": 54}, {"order": "spins opposed in all of the Co2–Co5 pairs at 2.45 Å, none of the Co1–Co4 pairs at 2.46 Å, none of the Co2–Co3 pairs at 2.47 Å, all of the Co3–Cr pairs at 2.47 Å and all of the Co4–Cr pairs at 2.48 Å", "energy_meV_per_magnetic_atom": 105}]}, "structure": {"cell": {"a": 3.999, "b": 2.505, "c": 13.004}, "sites": [["Cr", "2a", 0, 0, 0], ["Co", "2a", 0, 0, 0.3311], ["Co", "2a", 0, 0, 0.6688], ["Co", "2b", 0.5, 0, 0.112], ["Co", "2b", 0.5, 0, 0.4409], ["Co", "2b", 0.5, 0, 0.7777]], "relaxed_in": "r²SCAN", "starting_structure": "a calculated one from the Alexandria database"}, "ground_state": {"method": "r²SCAN", "program": "dft", "energy_above_hull_meV_per_atom": 166}, "notes_on_the_results": {"notes": ["By their coarse meshes of k-points, the list's energies can be several meV off.", "The polarisation is averaged over about 0.1 eV, and is negative since it favours the minority spin.", "Spins are parallel out to 2.46 Å, and opposed in all of the Co3–Cr pairs at 2.47 Å and in all of the Co4–Cr pairs at 2.48 Å.", "This is the lowest state found from 47 collinear starts. The list's distances and energies, per Cr or Co atom, are from rougher runs with fewer k-points, on the structure relaxed from parallel spins. Some spins of a parallel start turned over by themselves, so there is no relaxed parallel state to compare with. The list leaves out further states, from +91 up."]}}